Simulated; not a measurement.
{"formula": "Fe2Co3Ge", "space_group": "P-3m1", "property": "surface energy and work function", "of": {"face": "(1 0 -1 0)", "terminations": ["CoGe, with FeCo at 1.16 Å beneath it as cut", "FeCo, with FeCo at 1.16 Å beneath it as cut"]}, "method": {"name": "r²SCAN on a slab", "program": "dft", "known_error": "In our r²SCAN tests on four faces of Fe and Ni, work functions were 0.25 to 1.0 eV too low, and Fe's mean surface energy matched measurement; other magnets' are untested."}, "notes": ["The slab was started in the crystal's magnetic order, and no other was tried at the face.", "The surface stress is rough: in our test on one face of a metal, it went from 0.8 to 1.9 N/m with the mesh and the thickness.", "The moments are sizes, for each element's outermost atoms, however deep those lie. Each is within a sphere whose radius is about 0.4 of its atom's shortest bond, so a change in that bond at the face changes the value by that alone.", "The cut breaks 25.0 Fe–Co (2.45 to 2.47 Å), 20.0 Co–Co (2.83 to 2.89 Å), 15.0 Co–Ge (2.48 Å), 15.0 Fe–Ge (2.85 Å) and 5.0 Fe–Fe (2.86 Å) bonds per nm², for the two new faces together.", "The slab's two sides differ, so its energy and stress are their means, and any pair of numbers is in the order of the terminations.", "The slab is bare and stoichiometric. A learned potential (PET-OMat) chose its cut and starting positions, from which r²SCAN relaxed it, with its middle held. A reconstruction may have been missed, and no other thickness was tried.", "The remaining notes are on the crystal's structure and ground state.", "r²SCAN puts the magnetic metals Cr, Fe and Co too low in energy beside many of their compounds, so one that has been made can seem unstable, most of all where that element is among its competing phases.", "r²SCAN can give a metal moments that are too large, or that the real one lacks, and can choose the wrong order."], "values": {"mean_surface_energy_J_per_m2": 2.43, "work_function_eV": [4.43, 4.28], "mean_tensile_surface_stress_averaged_over_directions_N_per_m": 3.0, "outer_atoms_move_out_from_slab_middle_A": [{"Co": -0.13, "Ge": -0.04}, {"Fe": -0.12, "Co": -0.14}], "moment_within_spheres_of_topmost_atoms_μB": [{"Co": 1.92, "Fe": 3.08}, {"Co": 1.83, "Fe": 3.17}], "their_moment_within_spheres_in_the_crystal_μB": [{"Co": 1.78, "Fe": 3.14}, {"Co": 1.69, "Fe": 3.14}]}, "structure": {"cell": {"a": 4.026, "c": 4.959}, "sites": [["Fe", "2d", "1/3", "2/3", 0.1686], ["Co", "1a", 0, 0, 0], ["Co", "2d", "1/3", "2/3", 0.673], ["Ge", "1b", 0, 0, 0.5]], "relaxed_in": "r²SCAN", "starting_structure": "a calculated one from the Alexandria database", "slab": {"atoms": 18, "thickness_A": 10.5, "surface_cell": {"a": 4.03, "b": 4.96, "gamma": 90.0}}}, "ground_state": {"method": "r²SCAN", "program": "dft", "energy_above_hull_meV_per_atom": 5, "magnetic_order": "ferromagnetic"}, "notes_on_the_results": {"notes": ["Another cut of this face gives 2.44 J/m²."]}, "run_times": {"this_property": ["The learned potential PET-OMat, first guess at the structure, which DFT may not use (6 atoms): 9 s on 4 vCPUs (AMD EPYC).", "The learned potential PET-OMat, screening and relaxations of candidate slabs, 3 runs (at most 96 atoms): from 21 s (1 face) to 2.3 min (14 faces) on 16 vCPUs (AMD EPYC), summing to 3.5 min.", "r²SCAN relaxation in a fixed cell, 5 runs (spin-polarised, cell with vacuum, 5 steps): from 22 s (18 atoms, 81 k-points) to 2.4 min (36 atoms, 40 k-points) on 16 vCPUs (AMD EPYC), summing to 6.7 min.", "r²SCAN single point, 10 runs (spin-polarised): from 17 s (6 atoms, 14×14×14 k-mesh) to 5.7 min (36 atoms, 77 k-points, cell with vacuum) on 16 vCPUs, summing to 20 min.", "Together these used 8.0 vCPU-hours.", "These runs were for 5 cuts of its faces together."]}}